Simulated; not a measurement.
{"formula": "Sr3Rh2Ge7", "space_group": "Cmmm", "property": "electric field gradients and quadrupole couplings", "method": {"name": "r²SCAN", "program": "dft", "known_error": "In our tests on 74 crystals, 83 quadrupole couplings of various elements lay typically 10% from the measured ones, and within 25% four times in five, though small ones can be far off."}, "notes": ["The gradients are for atoms at rest. Vzz is the tensor's principal value of largest size. A coupling is the size of eQVzz/h, for the isotope's tabulated quadrupole moment Q (Stone, IAEA, INDC(NDS)-0833, 2021). A site's number counts its element's sites in the structure's order."], "caution": "Some of these results are doubtful; see the notes after them.", "structure": {"cell": {"a": 4.341, "b": 26.275, "c": 4.522}, "sites": [["Sr", "2a", 0, 0, 0], ["Sr", "4j", 0, 0.3177, 0.5], ["Rh", "4i", 0, 0.1276, 0], ["Ge", "2c", 0.5, 0, 0.5], ["Ge", "4i", 0, 0.2213, 0], ["Ge", "4i", 0, 0.4148, 0], ["Ge", "4j", 0, 0.0855, 0.5]], "relaxed_in": "r²SCAN", "starting_structure": "a calculated one from the Alexandria database"}, "values": {"sites": {"Sr1": {"Vzz_1e21_V_per_m2": 2.52, "asymmetry": 0.92, "isotope": "87Sr", "quadrupole_coupling_size_MHz": 18.6, "highest_NQR_line_MHz": 2.88}, "Sr2": {"Vzz_1e21_V_per_m2": 1.33, "asymmetry": 0.12, "isotope": "87Sr", "quadrupole_coupling_size_MHz": 9.82, "highest_NQR_line_MHz": 1.63}, "Rh": {"Vzz_1e21_V_per_m2": -3.15, "asymmetry": 0.31}, "Ge1": {"Vzz_1e21_V_per_m2": 6.57, "asymmetry": 0.16, "Vzz_axis": "along b", "isotope": "73Ge", "quadrupole_coupling_size_MHz": 31.1, "highest_NQR_line_MHz": 5.18}, "Ge2": {"Vzz_1e21_V_per_m2": 9.1, "asymmetry": 0.13, "Vzz_axis": "along a", "isotope": "73Ge", "quadrupole_coupling_size_MHz": 43.1, "highest_NQR_line_MHz": 7.18}, "Ge3": {"Vzz_1e21_V_per_m2": 19.0, "asymmetry": 0.08, "Vzz_axis": "along c", "isotope": "73Ge", "quadrupole_coupling_size_MHz": 90.1, "highest_NQR_line_MHz": 15.0}, "Ge4": {"Vzz_1e21_V_per_m2": 14.3, "asymmetry": 0.03, "Vzz_axis": "along a", "isotope": "73Ge", "quadrupole_coupling_size_MHz": 67.8, "highest_NQR_line_MHz": 11.3}}}, "ground_state": {"method": "r²SCAN", "program": "dft", "energy_above_hull_meV_per_atom": 132, "magnetic_order": "none"}, "notes_on_the_results": {"notes": ["By Löwdin's projections, Ge2's p orbital along the axis of Vzz holds 0.82 electrons, and the two across it 1.00 each on average; Ge3's p orbital along the axis of Vzz holds 0.67 electrons, and the two across it 0.94 each on average; Ge4's p orbital along the axis of Vzz holds 0.73 electrons, and the two across it 0.93 each on average. These counts move charge from anions to cations, so they compare only between sites with like neighbours, and to about 0.03 electron. In our tests such counts followed large changes of a gradient, but not always those of about 10%.", "At Sr1, Sr2 and Rh, a coarser mesh of k-points may change the gradient by up to a quarter, or by 0.04 × 10²¹ V/m² where it is small.", "Where the asymmetry is near 1, Vzz's sign and axis say little."]}, "run_times": {"this_property": ["r²SCAN single point with electric field gradients, 2 runs (12 atoms): 10 s (720 k-points) and 16 s (432 k-points) on 16 vCPUs.", "r²SCAN single point (12 atoms, 432 k-points): 38 s on 16 vCPUs (Intel Xeon).", "Together these used 17 vCPU-minutes."]}}